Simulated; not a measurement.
{"formula": "Rb4Th2(P2Se6)3", "space_group": "P-1", "property": "point defect", "of": {"defect": "Sb on Se's site", "site": ["Se", "2i", 0.1105, 0.2711, 0.8271]}, "method": {"name": "r²SCAN+rVV10 supercell at one k-point, searched from several starting structures in PBEsol, corrected for its size, and set against HSE06's band edges", "program": "VASP 6.6.1, with our DFT code for the band edges and the permittivity, and pydefect 0.10.1 for the correction", "known_error": "Twenty-four acceptors' levels were 0.26 eV from measured ones on average, and mostly too deep; formation energies were 0.5 eV off for Schottky and Frenkel pairs, nearly all in halides, and a like calculation of neutral oxygen vacancies was 0.8 eV off."}, "notes": ["The remaining notes are on the crystal's structure and ground state.", "A measured crystal that otherwise matches it is reported with a distortion to a lower symmetry, which the calculated one lacks.", "The gap in r²SCAN+rVV10 is typically 20 to 30% too narrow, by our tests."], "caution": "Some of these results are doubtful; see the notes after them.", "values": {"host_band_gap_eV": 2.33, "stable_charges": [1, 0, -1], "transition_levels": [{"charges": "+1/0", "above_valence_band_eV": 1.14, "below_conduction_band_eV": 1.19}, {"charges": "0/-1", "above_valence_band_eV": 1.27, "below_conduction_band_eV": 1.06}], "formation_energy_with_fermi_level_at_valence_band_top_eV": {"+1": 0.69, "0": 1.83, "-1": 3.1}, "formation_energy_with_fermi_level_in_mid_gap_eV": 1.83, "growth_for_these_energies": {"favours_the_defect": "most", "chemical_potentials_from_elements_at_0_K_eV": {"Sb": -0.17, "Se": -0.38}, "in_equilibrium_with": ["elemental P", "solid Rb₄P₂Se₆ (structure by analogy)", "solid RbSb₃Se₅ from the Materials Project", "solid Rb₂Th₇Se₁₅"]}, "unpaired_electrons": {"+1": 0, "0": 1, "-1": 0}, "capture_of_a_carrier": {"charge_before": -1, "captures": "hole", "zero_phonon_line_eV": 1.27, "relaxation_energy_eV": 0.35, "mean_phonon_energy_meV": 18, "huang_rhys_factor": 19.7, "classical_barrier_to_nonradiative_capture_eV": 0.6, "emission_peak_if_radiative_eV": 0.92, "emission_width_at_300_K_eV": 0.32}}, "structure": {"cell": {"a": 10.3, "b": 10.546, "c": 16.693, "alpha": 90.4, "beta": 107.74, "gamma": 91.85}, "sites": [["Rb", "2i", 0.0239, 0.2521, 0.0321], ["Rb", "2i", 0.2585, 0.3186, 0.3705], ["Rb", "2i", 0.296, 0.8296, 0.6522], ["Rb", "2i", 0.4541, 0.7394, 0.9597], ["Th", "2i", 0.1948, 0.7755, 0.2784], ["Th", "2i", 0.2266, 0.2813, 0.6705], ["P", "2i", 0.0444, 0.9579, 0.7739], ["P", "2i", 0.0704, 0.5764, 0.4906], ["P", "2i", 0.2154, 0.085, 0.8512], ["P", "2i", 0.2739, 0.5695, 0.1218], ["P", "2i", 0.4599, 0.4948, 0.2152], ["P", "2i", 0.4911, 0.9285, 0.4466], ["Se", "2i", 0.0053, 0.9419, 0.351], ["Se", "2i", 0.0126, 0.2454, 0.4858], ["Se", "2i", 0.0313, 0.5647, 0.3518], ["Se", "2i", 0.0996, 0.7644, 0.7789], ["Se", "2i", 0.1105, 0.2711, 0.8271], ["Se", "2i", 0.1139, 0.0019, 0.1673], ["Se", "2i", 0.1237, 0.5171, 0.1871], ["Se", "2i", 0.2448, 0.4886, 0.0001], ["Se", "2i", 0.2734, 0.0296, 0.9793], ["Se", "2i", 0.2725, 0.5155, 0.5657], ["Se", "2i", 0.2945, 0.1129, 0.5379], ["Se", "2i", 0.2959, 0.7768, 0.1279], ["Se", "2i", 0.3574, 0.4507, 0.8195], ["Se", "2i", 0.3692, 0.7668, 0.4687], ["Se", "2i", 0.3741, 0.0831, 0.7886], ["Se", "2i", 0.3789, 0.0112, 0.3269], ["Se", "2i", 0.4181, 0.2947, 0.2186], ["Se", "2i", 0.468, 0.6175, 0.3277]], "relaxed_in": "r²SCAN+rVV10", "starting_structure": "a measured one from the Crystallography Open Database"}, "ground_state": {"method": "r²SCAN+rVV10", "program": "our DFT code", "energy_above_hull_meV_per_atom": 0, "magnetic_order": "none"}, "notes_on_the_results": {"notes": ["Charges from +1 to −1 were calculated, in a supercell of 60 atoms whose images lie 10.3 Å apart. There, at one mean-value k-point, away from Γ, VASP relaxed twelve defect structures with PBEsol, and then, with r²SCAN+rVV10, the best at each charge that the defect held. A relaxation stops, often at its first step in the second functional, once it is predicted to gain under 4 meV more in the first or 8 meV in the second, and that gain is counted. One that runs out of steps may have up to 50 meV left. The size correction (after Kumagai and Oba) uses a static permittivity of 9.2 to 11.9 by axis. Of three sites it is on the one that is lowest at a charge of −1, by 0.07 and 0.47 eV in PBEsol. Its other charges were started only there, and on another site its levels may differ. Of the 36 sites that Se has, only three were calculated.", "Aligned by the mean electrostatic potential, HSE06's valence-band top lies 0.29 eV below r²SCAN+rVV10's, and its conduction-band bottom 0.26 eV above r²SCAN+rVV10's, whose gap is 1.78 eV with the supercell's settings. These values leave out spin–orbit coupling, which hardly changes the ground state's gap. Unless it is said below, a deep level stays put while those edges move, so its depth changes by that edge's shift.", "At a charge of −1, it has 1 P at 2.51 Å, where Se had 1 P at 2.25 Å, and lies 0.3 Å off the site. At a charge of 0, with one unpaired electron and 50% of the atoms' spin on one Sb and one Se, it has 1 P at 2.54 Å and 1 Se at 2.96 Å, where Se had 1 P at 2.25 Å and 1 Se at 3.16 Å, and lies 0.3 Å off the site. At a charge of +1, it has 1 P at 2.55 Å and 2 Se at 2.82 to 3.06 Å, where Se had 1 P at 2.25 Å and 1 Se at 3.16 Å, and lies 0.4 Å off the site, and one Se atom has moved 0.9 Å towards the defect's site.", "At a charge of −1 the defect can capture a hole from the valence-band top, which frees 1.27 eV. The atoms then move, by 7.5 amu^½ Å in mass-weighted distance, and give 0.35 eV to phonons, so the emission peaks at 0.92 eV. Of that relaxation, 0.09 eV is the correction for the cell's size, mostly for the ions' polarisation beyond it. The motion and its forces are only those within the cell. By the forces that set off that motion, the phonons' mean energy is 18 meV, and so the Huang–Rhys factor is 20. That makes the band 0.19 eV wide at half its height in the cold, and 0.32 eV at 300 K. The two states' parabolas cross 0.60 eV up, which is the classical barrier to capture without light. Any error in HSE06's gap passes into these energies. Stiff modes rule the phonons' mean energy, so the Huang–Rhys factor is a lower bound. The hole is taken from its band's edge, though by this method it first traps itself in this crystal, by perhaps 0.20 eV, which would lower the zero-phonon line by as much. In our tests in GaN, this method's emission peaks were 0.15 to 0.9 eV too low.", "Much of the conduction-band bottom lies on Th, whose 5f levels r²SCAN+rVV10 misplaces, so the defect's levels are less sure than usual.", "The charge 0 is stable by only 0.06 eV, which is within this method's error, so it may not be stable at all. Only the nearest neighbours are listed, so longer bonds may be left out.", "The remaining notes are on the crystal's structure and ground state.", "The crystal's relaxation began in space group P1 with 60 atoms in the primitive cell, and ended within 0.03 Å of the higher symmetry of space group P-1."]}, "run_times": {"this_property": ["Our DFT code, r²SCAN single point (60 atoms, 9 k-points): 5 s on one H100 GPU.", "Our DFT code, r²SCAN single point (60 atoms, 24 k-points): 73 s on 16 vCPUs (Intel Xeon).", "Our DFT code, r²SCAN single point with band energies, 4 runs (60 atoms): from 32 s (12 k-points, bands at 4 k-points) to 3.4 min (9 k-points, bands at 15 k-points) on 16 vCPUs (AMD EPYC), summing to 7.5 min.", "Our DFT code, HSE06 single point with band energies (60 atoms, 4 k-points, bands at 3 k-points): 37 min on 32 vCPUs (AMD EPYC).", "Our DFT code, r²SCAN DFPT Γ-point phonons, permittivity and Born charges with their ground state (60 atoms, 12 k-points, further k-points of its own for the field's response): 35 s on one H100 GPU.", "pydefect, finite-size charge corrections, 42 runs: 2 to 5 s each on 4 vCPUs (AMD EPYC), summing to 2.1 min.", "Its runs, timed or not, include those on the perfect crystal, and any on an element, but not those behind its hull of competing phases."]}}